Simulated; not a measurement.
{"formula": "As4Se2S3", "space_group": "C2/c", "property": "large polarons", "method": {"name": "r²SCAN+rVV10, by Fröhlich's model and Feynman's solution of it, from the band masses, the Born charges and the vibrations at Γ, with the response to a field in r²SCAN", "program": "dft", "known_error": "In our tests on six simple semiconductors and halides, the electrons' coupling lay within 20% of the value that follows from measurements in five (listed by Devreese, arXiv:cond-mat/0004497) and was half of it in CuCl (whose measured phonon we took from memory), and holes, edges of d or f bands and compounds of Pb, Bi or Po weren't tested."}, "notes": ["Spin–orbit coupling is left out. Where an edge is made of the levels of As or Se, other than s levels, it can change that carrier's mass severalfold, and the other values change with the mass.", "Masses are in electron masses, at the polar phonons' energy from each band edge, and α is the Fröhlich coupling. The model leaves out short-range forces, which can trap a carrier whatever its α.", "Here k is in the reciprocal vectors of the cell that is given."], "caution": "Some of these results are doubtful; see the notes after them.", "values": {"electron_frohlich_coupling": null, "electron_polaron_binding_meV": null, "electron_polaron_mass_m_e": null, "hole_frohlich_coupling": null, "hole_polaron_binding_meV": null, "hole_polaron_mass_m_e": null, "mean_longitudinal_polar_phonon_meV": null}, "structure": {"cell": {"a": 9.996, "b": 11.161, "c": 8.758, "beta": 109.2}, "sites": [["As", "8f", 0.1029, 0.0693, 0.1504], ["As", "8f", 0.1064, 0.4435, 0.4834], ["Se", "8f", 0.1782, 0.3725, 0.9019], ["S", "4e", 0, 0.3389, 0.25], ["S", "8f", 0.0788, 0.1266, 0.5742]], "relaxed_in": "r²SCAN+rVV10", "starting_structure": "a calculated one from the Alexandria database"}, "ground_state": {"method": "r²SCAN+rVV10", "program": "dft", "energy_above_hull_meV_per_atom": 93, "magnetic_order": "none"}, "notes_on_the_results": {"notes": ["A vibration at Γ is too near zero to tell whether the crystal would distort. It lies at 14i cm⁻¹, and its kinetic energy is 57% As, 25% Se and 18% S.", "ε∞ is 8.65. What follows is for the undistorted crystal, and leaves out any vibration that stays imaginary with the long wave's own field. By the others, 1/ε∞ − 1/ε₀, as a mean over directions, is 0.0285. The longitudinal polar modes that screen most lie between 4 and 44 meV. One mean stands for them only roughly. Of all this, only ε∞ counts as a value.", "Electrons, at a point near k = (0.13, 0.53, −0.33): the conductivity mass is 0.55, and α uses ⟨√m⟩² = 0.57. Summed over the polar modes, α is 0.61, and with a mean phonon of 20 meV the length √(ħ/2mω) is 18.4 Å. The polaron is bound by 12.1 meV, and its mass is 0.61. Another valley at a point near k = (0.76, 0, 0.15), 0.05 eV further from the gap, is left out. None of these numbers for the electrons counts as a value, since the crystal may distort.", "Holes, at Γ: the conductivity mass is 0.66, and α uses ⟨√m⟩² = 0.76. Summed over the polar modes, α is 0.69, and with a mean phonon of 20 meV the length √(ħ/2mω) is 15.8 Å. The polaron is bound by 14.0 meV, and its mass is 0.77. With the band's anisotropy, the coupling is taken to add to the polaron's mass as α = 0.86 would in a round band. By direction and band, the masses run from about 0.36 to 2.1 or more, so one mass stands for them only roughly. None of these numbers for the holes counts as a value, since the crystal may distort, and since in r²SCAN+rVV10 another valley at the zone-boundary point k = (0, 1, 0), or a flat stretch of the band, lies within 0.05 eV of their edge, and the model leaves that out.", "With so narrow a calculated gap, ε∞ and a light band's mass can be far off, and the polarons' values with them.", "The remaining notes are on the crystal's structure and ground state.", "At its size, the gap in r²SCAN+rVV10 is typically 20 to 40% too narrow, by our tests, and can be under half the real one."]}, "run_times": {"this_property": ["r²SCAN+rVV10 finite-difference Γ-point phonons with their ground state (18 atoms, 45 k-points): 13 s on one H100 GPU.", "r²SCAN+rVV10 finite-difference Γ-point phonons with their ground state (18 atoms, 200 k-points): 17 min on 16 vCPUs (AMD EPYC).", "r²SCAN DFPT permittivity and Born charges with their ground state (18 atoms, 45 k-points, further k-points of its own for the field's response): 8 s on one H100 GPU.", "r²SCAN+rVV10 single point with band energies (18 atoms, 45 k-points, bands at 393 k-points): 5 s on one H100 GPU.", "r²SCAN+rVV10 single point with band energies, 3 runs (18 atoms, 45 k-points): from 10 s (bands at 20 k-points) to 24 s (bands at 105 k-points) on 16 vCPUs (Intel Xeon), summing to 47 s.", "r²SCAN+rVV10 single point with band energies, 3 runs (18 atoms, 45 k-points): from 21 s (bands at 1 k-point) to 44 s (bands at 10 k-points) on 4 vCPUs (Intel Xeon), summing to 87 s.", "Together these used 4.8 vCPU-hours and 26 s of an H100."]}}